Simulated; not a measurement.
{"formula": "LaRhIrGe2", "space_group": "I-4m2", "property": "Mössbauer parameters", "of": {"nucleus": "193Ir"}, "method": {"name": "r²SCAN", "program": "dft", "known_error": "These runs use's own PAW data, which differ from the ground state's."}, "notes": ["Spin–orbit coupling is left out, which can move the gradients at and beside Ir. In our tests it moved some heavy elements' by next to nothing, and Bi's in Bi₂Se₃ by over half."], "values": {"sites": {"Ir": {"isomer_shift_mm_per_s": -0.47, "quadrupole_splitting_mm_per_s": -1.06, "Vzz_1e21_V_per_m2": -6.88, "asymmetry": 0, "Vzz_axis": "along c"}}}, "structure": {"cell": {"a": 4.189, "c": 10.66}, "sites": [["La", "2a", 0, 0, 0], ["Rh", "2c", 0, 0.5, 0.25], ["Ir", "2d", 0, 0.5, 0.75], ["Ge", "4e", 0, 0, 0.3721]], "relaxed_in": "r²SCAN", "starting_structure": "a calculated one from the Alexandria database"}, "ground_state": {"method": "r²SCAN", "program": "dft", "energy_above_hull_meV_per_atom": 2, "magnetic_order": "none"}, "notes_on_the_results": {"notes": ["The parameters are for atoms at rest. Velocities are for the γ ray of 73 keV. The splitting has the sign of eQVzz, for the ground level's tabulated quadrupole moment Q of +751 mb (Stone, IAEA, INDC(NDS)-0833, 2021).", "By Löwdin's projections in the DFT code, Ir's d orbitals hold 8.05 electrons, and dxy + dx²−y² − (dxz + dyz)/2 − dz² is −0.11, with z along the axis of Vzz. These counts move charge from anions to cations, so they compare only between sites with like neighbours, and to about 0.03 electron. A positive imbalance makes Vzz more positive, but uneven p orbitals, which aren't counted, often outweigh it.", "The isomer shift is against Ir metal, from the density at the nucleus by a straight line that is fitted to the measured shifts of 7 sites. So few sites make the known error itself unsure, and five of them are complex ions, which we calculated in salts of our own choice."]}, "run_times": {"this_property": ["r²SCAN single point with electric field gradients (5 atoms, 4,608 k-points): 3.3 min on 4 vCPUs (Intel Xeon).", "r²SCAN single point with electric field gradients on a coarser k-mesh as a check (5 atoms, 1,944 k-points): 35 s on 4 vCPUs (Intel Xeon).", "r²SCAN single point (5 atoms, 972 k-points): 23 s on 4 vCPUs (AMD EPYC).", "Together these used 17 vCPU-minutes."]}}